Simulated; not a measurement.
{"formula": "BaHg2F8", "space_group": "I422", "property": "electric field gradients and quadrupole couplings", "method": {"name": "r²SCAN", "program": "dft", "known_error": "These runs use the DFT code's usual PAW data, as the ground state did."}, "notes": ["The gradients are for atoms at rest. Vzz is the tensor's principal value of largest size. A coupling is the size of eQVzz/h, for the isotope's tabulated quadrupole moment Q (Stone, IAEA, INDC(NDS)-0833, 2021).", "Spin–orbit coupling is left out, which can move the gradients at and beside Hg. In our tests it moved some heavy elements' by next to nothing, and Bi's in Bi₂Se₃ by over half.", "We haven't compared a gradient at Hg with measurement, so the known error doesn't cover it.", "The gradients are those of the magnetic state, whose order, uneven filling of the orbitals or slight distortion can give a site a gradient or an asymmetry that the structure's symmetry forbids. Where it makes a site's atoms differ, the largest is given. An NQR line leaves out the hyperfine field of that order, which would split it.", "The remaining notes are on the crystal's structure and ground state.", "r²SCAN can choose the wrong magnetic order, or give one to a crystal that really has none."], "caution": "The crystal's structure or ground state is in some doubt; see the notes after the results.", "structure": {"cell": {"a": 5.658, "c": 12.501}, "sites": [["Ba", "2a", 0, 0, 0], ["Hg", "4d", 0, 0.5, 0.25], ["F", "16k", 0.1859, 0.3047, 0.8598]], "relaxed_in": "r²SCAN", "starting_structure": "a calculated one from the Alexandria database"}, "values": {"sites": {"Ba": {"Vzz_1e21_V_per_m2": -10.4, "asymmetry": 0.0, "isotope": "137Ba", "quadrupole_coupling_size_MHz": 59.2, "highest_NQR_line_MHz": 29.6}, "Hg": {"Vzz_1e21_V_per_m2": 22.6, "asymmetry": 0.41, "Vzz_axis": "at right angles to c", "isotope": "201Hg", "quadrupole_coupling_size_MHz": 212, "highest_NQR_line_MHz": 109}, "F": {"Vzz_1e21_V_per_m2": 18.5, "asymmetry": 0.12}}}, "ground_state": {"method": "r²SCAN", "program": "dft", "energy_above_hull_meV_per_atom": 18, "magnetic_order": "antiferromagnetic", "kind_of_order_is_decided_in_this_method": false}, "notes_on_the_results": {"notes": ["The remaining notes are on the crystal's structure and ground state.", "Another structure of this formula, one built by analogy with a form of BaSc₂F₈, in space group C2, lies 17 meV per atom below the crystal.", "The magnetic order is undecided, since the lowest states are too close to rank with confidence.", "The gap depends on the order: in r²SCAN and on the same k-points, another state, with a net moment of 2.0 μB per formula unit, has a gap that is 0.11 eV narrower.", "At its size, the gap in r²SCAN is typically 20 to 40% too narrow, by our tests, and can be under half the real one."]}, "run_times": {"this_property": ["r²SCAN single point with electric field gradients (22 atoms, 100 k-points, spin-polarised): 25 s on 4 vCPUs (Intel Xeon)."]}}